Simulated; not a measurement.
{"formula": "La3InO6", "space_group": "Cmc2_1", "property": "point defect", "of": {"defect": "F on O's site", "site": ["O", "8b", 0.1594, 0.0135, 0.2732]}, "method": {"name": "HSE06 supercell at one k-point, with the atoms held where r²SCAN left them after a search in PBEsol, and corrected for its size", "program": "VASP 6.6.1, with our DFT code for the band gap and the permittivities, and pydefect 0.10.1 for the correction", "known_error": "Twenty donors' levels were 0.13 eV from measured ones on average, but the eight deeper than 0.1 eV were 0.3 off and the worst 1.2."}, "notes": ["Only the nearest neighbours are listed, so longer bonds may be left out.", "The remaining notes are on the crystal's structure and ground state.", "The gap in r²SCAN is typically 20 to 30% too narrow, by our tests."], "caution": "Some of these results are doubtful; see the notes after them.", "structure": {"cell": {"a": 9.466, "b": 11.902, "c": 5.842}, "sites": [["La", "4a", 0, 0.1034, 0], ["La", "8b", 0.1958, 0.3934, 0.0432], ["In", "4a", 0, 0.314, 0.5678], ["O", "4a", 0, 0.2823, 0.2256], ["O", "4a", 0, 0.4681, 0.734], ["O", "8b", 0.1594, 0.0135, 0.2732], ["O", "8b", 0.1595, 0.2365, 0.7569]], "relaxed_in": "r²SCAN", "starting_structure": "a calculated one from the Alexandria database"}, "values": {"host_band_gap_eV": 4.28, "stable_charges": null, "transition_levels": [{"charges": "+1/-1", "above_valence_band_eV": null, "below_conduction_band_eV": null}]}, "ground_state": {"method": "r²SCAN", "program": "our DFT code", "energy_above_hull_meV_per_atom": 29, "magnetic_order": "none"}, "notes_on_the_results": {"notes": ["Charges from +1 to −1 were calculated, in a supercell of 60 atoms whose images lie 9.6 Å apart. There, at one mean-value k-point, away from Γ, VASP relaxed 13 defect structures with PBEsol, and then, with r²SCAN, the best at each charge that the defect held. A relaxation stops, often at its first step in the second functional, once it is predicted to gain under 4 meV more in the first or 8 meV in the second, and that gain is counted. One that runs out of steps may have up to 50 meV left. The size correction (after Kumagai and Oba) uses a static permittivity of 17.3 to 18.4 by axis. Of three sites it is on the one that is lowest at a charge of +1, by 0.37 and 0.67 eV in PBEsol. Its other charges were started only there, and on another site its levels may differ. Of the four sites that O has, only three were calculated.", "VASP then ran HSE06 on four of the defect's structures and on the perfect cell, with the atoms held. Those are the states that were stable in r²SCAN or might become so, and the hybrid hasn't tested any other charge. The valence-band top is the perfect cell's highest level, moved by r²SCAN's step from its k-point to the true top, and the gap of 4.3 eV is HSE06's by our DFT code.", "The study in r²SCAN has these doubts. At a charge of −1, but for the move of the conduction-band bottom to HSE06's, electrons are bound hardly more deeply than in the perfect crystal, if at all, and may lie on the host. So that charge isn't counted. Whether a charge more negative than +1 is stable isn't known, since that turns on an energy that this method can't give. The hybrid ran only on its structures, so a level beside a charge of −1 isn't settled here either.", "As the Fermi level rises through the gap, the defect's charge seems to go from +1 to −1. (+1/−1) isn't settled: at a charge of 0, the study in r²SCAN, with self-interaction taken out, traps its electron, and the hybrid binds it less than that study does, and by under 0.6 eV if at all, on a structure from that study. Whatever that state's energy, the charges +1 and −1 cross 3.83 eV above the valence-band top and 0.45 eV below the conduction-band bottom, so the donor level is at least that deep. The charge of −1 may not be stable at all, since the state at a charge of 0 may lie lower.", "Counting from the valence-band top, the study from r²SCAN's energies, in the same gap, has (+1/−1) at 3.71 eV. Not all of that study's levels are settled.", "At a charge of +1, it has 4 La at 2.47 to 2.58 Å and 4 O at 2.89 to 2.97 Å, where O had 4 La at 2.37 to 2.44 Å and 4 O at 2.94 to 3.02 Å. At a charge of −1, it has 4 La at 2.51 to 2.56 Å and 4 O at 2.84 to 3.00 Å, where O had 4 La at 2.37 to 2.44 Å and 4 O at 2.94 to 3.02 Å, and one O atom has moved 0.9 Å off its site.", "These further numbers aren't settled. A state at a charge of 0 isn't counted, since a carrier is bound less than in r²SCAN with its self-interaction taken out. If it is counted, then by HSE06's own states, at +1, 0 and −1, the metastable (+1/0) lies 0.10 eV below the conduction-band bottom.", "HSE06 often makes so wide a gap too narrow, by a few tenths of an eV or, in the widest, by over 2 eV, so levels may lie further from one edge or both than is given, and one just inside the true gap may be missed."]}, "run_times": {"this_property": ["Our DFT code, r²SCAN single point (20 atoms, 32 k-points): 20 s on 4 vCPUs (Intel Xeon Platinum 8488C).", "Our DFT code, HSE06 single point with band energies (20 atoms, 16 k-points, bands at 2 k-points): 47 s on 16 vCPUs (AMD EPYC 9R45).", "Our DFT code, r²SCAN single point with band energies (20 atoms, 54 k-points, bands at 4 k-points): 64 s on 4 vCPUs (AMD EPYC 7R43).", "Our DFT code, r²SCAN DFPT Γ-point phonons, permittivity and Born charges with their ground state (20 atoms, 32 k-points, further k-points of its own for the field's response): 1.7 min on 16 vCPUs (AMD EPYC).", "pydefect, finite-size charge corrections, 18 runs: 2 to 4 s each on 4 vCPUs, summing to 50 s.", "Its runs, timed or not, include those on the perfect crystal, and the semilocal search for the defect's structures."]}}